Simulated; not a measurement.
{"material": "amorphous Si₀.₉Al₀.₁N₁.₃ on Ga₂AsSb", "family": "amorphous insulators on silicon, germanium and other cubic channels", "design": {"channel": "Ga2AsSb", "host": "Si", "guest": "Al", "share": 0.1, "nitrogen": 1}, "what": "one periodic stack of amorphous Si₀.₉Al₀.₁N₁.₃ and Ga₂AsSb(001), with two interfaces", "formula": "Al8Ga48As20N112Sb20Si72", "method": "A stack is periodic, with two abrupt interfaces on Ga₂AsSb(001), and has no native oxide, interlayer, hydrogen or fixed charge. Both of the channel's faces end in Ga. The insulator has just enough extra anions to take the electrons of the faces' cut bonds. The channel is an unstrained, ordered cell of eight atoms, and not a random alloy. The insulator was melted and quenched between the faces by the learned potential PET-MAD, with every mass set to 25 u, under restraints that keep the channel whole, its back bonds free of anions, the anions apart and the film unpolarised. Then r²SCAN relaxed it for up to about eight steps at one k-point, with the channel's inner planes held, and lined up the two sides by the potentials at their atoms. The insulator's edges are medians over 6 cells of the glass alone, which PET-MAD quenched and r²SCAN relaxed. They are from PBE0 with 1/ε∞ of exact exchange, in one snapshot of PET-MAD's zero-point and 300 K vibrations. The channel's edges are HSE06's at r²SCAN's lattice, with the valence edge raised as spin–orbit coupling raises r²SCAN's. The code is our DFT code, but for the channel's lattice and spin–orbit shift and the glass's ε∞, which are VASP's.", "check_against_measurements": {"summary": "This method failed its check, against internal photoemission from one group on 12 channels and photoemission from seven groups on silicon. Between channels, a change in the insulator's conduction edge over the channel's valence edge was 0.68 eV off (root mean square), where 0.5 was allowed and predicting no change gives 0.70. A change of insulator was 0.69 eV off for electrons, against 0.64, and 0.87 for holes, against 0.92. Without silica, both were about twice as far off as predicting no change. Against internal photoemission, the conduction edges of insulators other than silica lay 0.5 eV too low on silicon, on average, and 0.5 eV too high on germanium. Barriers for holes were 0.7 eV too high on average, and Al₂O₃'s and HfO₂'s on silicon 0.9 to 2.3 eV too high. Nine of the alloy channels weren't compared, SiGe among them. The channel's gap, which the barrier for electrons subtracts, is unchecked, as are the density, the permittivity and the bonds.", "properties": {}}, "caveats": ["The potential feels no long-range field, and it sets where the ions near the interface end up, and so the interface's dipole. Melting eight pairs again in r²SCAN moved their mean barriers by up to 0.7 eV, and the standard errors leave that out.", "A stack has a gap if r²SCAN gives it over 0.3 eV at its one k-point. The others are averaged in, and the mean is unsound if they are the majority.", "By our own rule, a cell is partly crystallised if its cations' strongest Bragg peak is over half a perfect crystal's. Glassy ones have 0.15 to 0.4 of it, and some lie between.", "The hybrid's gaps of these glasses can miss those of real films by about 2 eV either way. Silica's is 9.9 eV against a measured 8.9 (Afanas'ev and Stesmans, 2000)."], "this_stack": {"electron_barrier_ev": 2.008, "hole_barrier_ev": 2.327, "r2scan_gap_at_one_k_point_ev": 0.979}, "mean_of_all_stacks": {"electron_barrier_ev": 2.517, "hole_barrier_ev": 1.819, "percent_with_a_gap": 60.0}, "partly_crystallised": false, "strongest_bragg_peak_of_the_cations": 0.137, "mean_atom_of_the_channel_faces": {"bonds_to_insulator_anions": 1.938, "bonds_to_insulator_cations": 0.438, "bonds_along_the_face": 0.0, "share_with_under_four_bonds": 0.125}, "largest_force_left_ev_angstrom": 0.116, "quench_ps": 13.8, "structure_from_learned_potential": {"lattice_angstrom": [[11.814, 0.0, 0.0], [0.0, 11.814, 0.0], [0.0, 0.0, 33.52]], "sites_fractional": [["Ga", 0.0411, 0.9667, 0.4376], ["Ga", 0.2271, 0.2609, 0.4411], ["Ga", 0.0195, 0.5303, 0.4509], ["Ga", 0.2176, 0.7392, 0.4415], ["Ga", 0.4963, 0.0234, 0.4334], ["Ga", 0.7265, 0.2632, 0.4346], ["Ga", 0.44, 0.4599, 0.4372], ["Ga", 0.763, 0.8421, 0.4481], ["As", 0.1127, 0.3922, 0.4004], ["Sb", 0.3509, 0.1344, 0.393], ["As", 0.1297, 0.8582, 0.3869], ["Sb", 0.369, 0.6321, 0.3979], ["As", 0.6082, 0.3812, 0.3927], ["Sb", 0.8858, 0.1267, 0.404], ["As", 0.6304, 0.9004, 0.3942], ["Sb", 0.8508, 0.6363, 0.4047], ["Ga", 0.0039, 0.2542, 0.3552], ["Ga", 0.2391, 0.9961, 0.3494], ["Ga", 0.9991, 0.7373, 0.3523], ["Ga", 0.2392, 0.5035, 0.3533], ["Ga", 0.5033, 0.2454, 0.351], ["Ga", 0.7521, 0.0135, 0.3523], ["Ga", 0.5169, 0.7566, 0.3543], ["Ga", 0.7385, 0.5016, 0.3534], ["As", 0.125, 0.125, 0.3084], ["Sb", 0.375, 0.375, 0.3084], ["As", 0.125, 0.625, 0.3084], ["Sb", 0.375, 0.875, 0.3084], ["As", 0.625, 0.125, 0.3084], ["Sb", 0.875, 0.375, 0.3084], ["As", 0.625, 0.625, 0.3084], ["Sb", 0.875, 0.875, 0.3084], ["Ga", 0.0087, 0.0, 0.2643], ["Ga", 0.2413, 0.25, 0.2643], ["Ga", 0.0087, 0.5, 0.2643], ["Ga", 0.2413, 0.75, 0.2643], ["Ga", 0.5087, 0.0, 0.2643], ["Ga", 0.7413, 0.25, 0.2643], ["Ga", 0.5087, 0.5, 0.2643], ["Ga", 0.7413, 0.75, 0.2643], ["As", 0.125, 0.375, 0.2203], ["Sb", 0.375, 0.125, 0.2203], ["As", 0.125, 0.875, 0.2203], ["Sb", 0.375, 0.625, 0.2203], ["As", 0.625, 0.375, 0.2203], ["Sb", 0.875, 0.125, 0.2203], ["As", 0.625, 0.875, 0.2203], ["Sb", 0.875, 0.625, 0.2203], ["Ga", 0.0087, 0.25, 0.1762], ["Ga", 0.2413, 0.0, 0.1762], ["Ga", 0.0087, 0.75, 0.1762], ["Ga", 0.2413, 0.5, 0.1762], ["Ga", 0.5087, 0.25, 0.1762], ["Ga", 0.7413, 0.0, 0.1762], ["Ga", 0.5087, 0.75, 0.1762], ["Ga", 0.7413, 0.5, 0.1762], ["As", 0.125, 0.125, 0.1322], ["Sb", 0.375, 0.375, 0.1322], ["As", 0.125, 0.625, 0.1322], ["Sb", 0.375, 0.875, 0.1322], ["As", 0.625, 0.125, 0.1322], ["Sb", 0.875, 0.375, 0.1322], ["As", 0.625, 0.625, 0.1322], ["Sb", 0.875, 0.875, 0.1322], ["Ga", 0.0126, 0.9993, 0.0866], ["Ga", 0.2436, 0.2502, 0.0909], ["Ga", 0.0195, 0.4983, 0.0879], ["Ga", 0.2436, 0.7471, 0.0829], ["Ga", 0.5169, 0.9911, 0.0865], ["Ga", 0.7484, 0.2483, 0.0855], ["Ga", 0.5103, 0.4975, 0.0854], ["Ga", 0.7443, 0.7469, 0.0881], ["As", 0.1291, 0.3635, 0.0476], ["Sb", 0.3937, 0.1374, 0.0469], ["As", 0.1244, 0.886, 0.0386], ["Sb", 0.3898, 0.6235, 0.034], ["As", 0.6338, 0.372, 0.0418], ["Sb", 0.8791, 0.1122, 0.0382], ["As", 0.6354, 0.8629, 0.0412], ["Sb", 0.8807, 0.6287, 0.0434], ["Ga", 0.9998, 0.1731, 0.976], ["Ga", 0.2557, 0.0317, 0.0025], ["Ga", 0.9685, 0.785, 0.9953], ["Ga", 0.2826, 0.4432, 0.0064], ["Ga", 0.5531, 0.2136, 0.9976], ["Ga", 0.7427, 0.9871, 0.9914], ["Ga", 0.5578, 0.726, 0.9886], ["Ga", 0.7392, 0.5109, 0.9989], ["Si", 0.0354, 0.6291, 0.6878], ["N", 0.6704, 0.0186, 0.7258], ["N", 0.874, 0.6985, 0.5106], ["N", 0.6888, 0.5766, 0.4892], ["N", 0.58, 0.6791, 0.8915], ["N", 0.244, 0.7843, 0.6551], ["Si", 0.8045, 0.8281, 0.9074], ["N", 0.0957, 0.9015, 0.6092], ["Si", 0.9735, 0.6461, 0.9119], ["N", 0.852, 0.8939, 0.9537], ["N", 0.9169, 0.4667, 0.4969], ["N", 0.7244, 0.7456, 0.6502], ["N", 0.4351, 0.5939, 0.7642], ["N", 0.8992, 0.6486, 0.7078], ["N", 0.4323, 0.8765, 0.8808], ["N", 0.3619, 0.6585, 0.8516], ["N", 0.8676, 0.1247, 0.7662], ["N", 0.6606, 0.2975, 0.4834], ["Si", 0.5587, 0.9295, 0.4979], ["Si", 0.5685, 0.5262, 0.7853], ["N", 0.2701, 0.7813, 0.9164], ["Si", 0.0463, 0.3971, 0.8805], ["Si", 0.6007, 0.0339, 0.5823], ["Si", 0.3198, 0.1613, 0.7882], ["Si", 0.4088, 0.0797, 0.6456], ["N", 0.0966, 0.5012, 0.6886], ["N", 0.7389, 0.2383, 0.9142], ["N", 0.2713, 0.7796, 0.4943], ["N", 0.4816, 0.4008, 0.6856], ["N", 0.5972, 0.0672, 0.4786], ["N", 0.65, 0.5151, 0.6352], ["N", 0.9188, 0.8755, 0.458], ["N", 0.9063, 0.898, 0.8801], ["Al", 0.258, 0.0544, 0.7103], ["N", 0.5441, 0.5255, 0.8338], ["N", 0.1483, 0.412, 0.7647], ["Si", 0.6969, 0.5063, 0.586], ["Si", 0.024, 0.9202, 0.5649], ["N", 0.2101, 0.0829, 0.8804], ["Si", 0.324, 0.6479, 0.8022], ["Si", 0.2531, 0.5225, 0.57], ["Si", 0.3225, 0.7919, 0.8684], ["Si", 0.1442, 0.3191, 0.5268], ["N", 0.5737, 0.3934, 0.7661], ["Si", 0.4938, 0.192, 0.8582], ["N", 0.1541, 0.3049, 0.8967], ["N", 0.3806, 0.5742, 0.5746], ["Si", 0.9758, 0.78, 0.4889], ["N", 0.0929, 0.9303, 0.927], ["N", 0.6486, 0.2056, 0.7634], ["Al", 0.4307, 0.7326, 0.582], ["N", 0.3558, 0.3368, 0.4573], ["Si", 0.6561, 0.6926, 0.7399], ["Si", 0.5842, 0.4256, 0.8678], ["Si", 0.5939, 0.1875, 0.5065], ["N", 0.0349, 0.6788, 0.6382], ["N", 0.8995, 0.8192, 0.586], ["N", 0.916, 0.3291, 0.8933], ["Si", 0.6209, 0.1633, 0.9271], ["Si", 0.861, 0.1873, 0.8943], ["N", 0.0683, 0.7143, 0.879], ["Si", 0.4412, 0.7459, 0.7513], ["Si", 0.7493, 0.2585, 0.5885], ["N", 0.3019, 0.3587, 0.9581], ["N", 0.0513, 0.3282, 0.9685], ["N", 0.3495, 0.786, 0.7869], ["N", 0.8925, 0.8668, 0.6615], ["N", 0.4532, 0.18, 0.808], ["N", 0.5079, 0.8292, 0.949], ["Si", 0.4808, 0.5559, 0.5407], ["N", 0.298, 0.0173, 0.5294], ["Si", 0.2989, 0.9236, 0.4883], ["N", 0.8604, 0.177, 0.5955], ["Si", 0.106, 0.7364, 0.831], ["N", 0.314, 0.9871, 0.9514], ["N", 0.8252, 0.3706, 0.7537], ["N", 0.1791, 0.4959, 0.6132], ["Si", 0.077, 0.5945, 0.5991], ["N", 0.3707, 0.7713, 0.7099], ["N", 0.8261, 0.4281, 0.9602], ["N", 0.3377, 0.8638, 0.5879], ["N", 0.6974, 0.9807, 0.8016], ["Si", 0.7807, 0.3742, 0.9154], ["Si", 0.6953, 0.0167, 0.8539], ["N", 0.0156, 0.5074, 0.9138], ["N", 0.5273, 0.2662, 0.944], ["Si", 0.1752, 0.0086, 0.8396], ["N", 0.4692, 0.1583, 0.6794], ["Si", 0.1188, 0.371, 0.7149], ["N", 0.4607, 0.07, 0.5998], ["N", 0.6949, 0.5848, 0.7691], ["N", 0.0326, 0.0231, 0.8259], ["Si", 0.4748, 0.5905, 0.8727], ["N", 0.6793, 0.2931, 0.692], ["Si", 0.6932, 0.3321, 0.7407], ["Al", 0.1631, 0.0769, 0.5113], ["N", 0.5853, 0.0938, 0.8796], ["Si", 0.4172, 0.3417, 0.9247], ["Si", 0.0896, 0.5195, 0.7936], ["N", 0.5237, 0.6911, 0.5382], ["N", 0.158, 0.224, 0.492], ["N", 0.997, 0.2492, 0.8009], ["N", 0.9515, 0.5615, 0.5753], ["Al", 0.3747, 0.2797, 0.6993], ["Si", 0.5517, 0.3011, 0.5697], ["Si", 0.9653, 0.9007, 0.8357], ["Si", 0.7304, 0.0876, 0.7668], ["Si", 0.97, 0.1799, 0.5675], ["N", 0.2031, 0.8541, 0.8363], ["N", 0.7942, 0.3955, 0.572], ["N", 0.1635, 0.1419, 0.963], ["N", 0.6657, 0.8253, 0.4938], ["Si", 0.5585, 0.2747, 0.7956], ["N", 0.1785, 0.6356, 0.8028], ["N", 0.7584, 0.7977, 0.7333], ["N", 0.1624, 0.6335, 0.5575], ["Si", 0.83, 0.5781, 0.4855], ["N", 0.7008, 0.4747, 0.8936], ["Si", 0.8692, 0.682, 0.5625], ["Si", 0.1266, 0.787, 0.9214], ["N", 0.5851, 0.4497, 0.5566], ["N", 0.6969, 0.9678, 0.6084], ["Si", 0.9932, 0.8146, 0.63], ["N", 0.994, 0.7971, 0.8043], ["Si", 0.2235, 0.4804, 0.6631], ["N", 0.177, 0.9893, 0.4665], ["Al", 0.6221, 0.4394, 0.4997], ["Si", 0.2648, 0.8994, 0.7833], ["Al", 0.9845, 0.7134, 0.7559], ["Si", 0.3707, 0.7121, 0.6635], ["N", 0.569, 0.7956, 0.7607], ["N", 0.0834, 0.6762, 0.4727], ["N", 0.6381, 0.0908, 0.9705], ["N", 0.6473, 0.1777, 0.5564], ["Si", 0.9528, 0.9687, 0.924], ["N", 0.619, 0.2953, 0.6155], ["N", 0.8251, 0.6819, 0.9068], ["Si", 0.6666, 0.9006, 0.7548], ["N", 0.2817, 0.0196, 0.6545], ["N", 0.4875, 0.7181, 0.633], ["Si", 0.6092, 0.6546, 0.6513], ["Si", 0.6918, 0.6099, 0.9166], ["Si", 0.6564, 0.698, 0.5203], ["N", 0.2546, 0.4054, 0.5354], ["N", 0.0348, 0.0631, 0.5488], ["Si", 0.9298, 0.2611, 0.7529], ["Al", 0.6075, 0.1505, 0.7042], ["Si", 0.8233, 0.7631, 0.6893], ["N", 0.7316, 0.6406, 0.5659], ["Si", 0.1954, 0.0365, 0.9285], ["N", 0.941, 0.1094, 0.9258], ["N", 0.5721, 0.6273, 0.701], ["Si", 0.558, 0.8223, 0.8998], ["N", 0.2434, 0.3512, 0.685], ["Si", 0.2465, 0.2246, 0.8697], ["Si", 0.4538, 0.5323, 0.7032], ["N", 0.4644, 0.4817, 0.4963], ["N", 0.0595, 0.8314, 0.5271], ["Si", 0.2221, 0.7994, 0.707], ["N", 0.3113, 0.1758, 0.7383], ["N", 0.1023, 0.7275, 0.7186], ["N", 0.8241, 0.112, 0.851], ["N", 0.3371, 0.5725, 0.6753], ["Si", 0.7774, 0.8659, 0.6248], ["Si", 0.9304, 0.1275, 0.8131], ["N", 0.0216, 0.2699, 0.7159], ["N", 0.9674, 0.5761, 0.78], ["N", 0.4634, 0.2622, 0.5309], ["N", 0.2749, 0.0289, 0.8034], ["Si", 0.3799, 0.8744, 0.9326], ["N", 0.0199, 0.3165, 0.5528], ["N", 0.4668, 0.4613, 0.8989], ["N", 0.0887, 0.434, 0.8354], ["Al", 0.8404, 0.5244, 0.7575], ["Si", 0.9606, 0.4146, 0.9478], ["Si", 0.9209, 0.4358, 0.549], ["Si", 0.3942, 0.979, 0.5641], ["Si", 0.3794, 0.3619, 0.5057], ["Si", 0.6079, 0.3799, 0.6591], ["N", 0.6855, 0.8892, 0.8858], ["N", 0.0377, 0.7136, 0.9518], ["N", 0.2173, 0.9228, 0.7357], ["N", 0.5899, 0.2997, 0.8449], ["N", 0.3813, 0.2443, 0.886], ["Si", 0.1207, 0.3212, 0.8039], ["N", 0.5301, 0.9528, 0.5466], ["Si", 0.1772, 0.287, 0.9478], ["N", 0.2319, 0.2417, 0.8192], ["Si", 0.2401, 0.8961, 0.6243], ["Si", 0.1593, 0.7255, 0.519], ["N", 0.6586, 0.6154, 0.9664], ["N", 0.4355, 0.9155, 0.4692]]}, "structure_after_r2scan": {"lattice_angstrom": [[11.814, 0.0, 0.0], [0.0, 11.814, 0.0], [0.0, 0.0, 33.52]], "sites_fractional": [["Ga", 0.0329, 0.9613, 0.4386], ["Ga", 0.2223, 0.2543, 0.4418], ["Ga", 0.0156, 0.5224, 0.4531], ["Ga", 0.213, 0.734, 0.4427], ["Ga", 0.4907, 0.0162, 0.4342], ["Ga", 0.724, 0.2592, 0.4363], ["Ga", 0.4357, 0.4519, 0.438], ["Ga", 0.7567, 0.835, 0.4492], ["As", 0.1112, 0.3914, 0.4015], ["Sb", 0.3464, 0.1288, 0.394], ["As", 0.1264, 0.854, 0.388], ["Sb", 0.3678, 0.6287, 0.4003], ["As", 0.6043, 0.3759, 0.3937], ["Sb", 0.8851, 0.1257, 0.4058], ["As", 0.6273, 0.8976, 0.3946], ["Sb", 0.845, 0.6327, 0.4063], ["Ga", 0.0022, 0.2526, 0.3555], ["Ga", 0.2352, 0.9921, 0.3495], ["Ga", 0.9966, 0.7345, 0.3525], ["Ga", 0.2397, 0.5042, 0.3537], ["Ga", 0.4984, 0.2408, 0.3512], ["Ga", 0.7508, 0.0126, 0.353], ["Ga", 0.5142, 0.7538, 0.3546], ["Ga", 0.7356, 0.4984, 0.354], ["As", 0.125, 0.125, 0.3084], ["Sb", 0.375, 0.375, 0.3084], ["As", 0.125, 0.625, 0.3084], ["Sb", 0.375, 0.875, 0.3084], ["As", 0.625, 0.125, 0.3084], ["Sb", 0.875, 0.375, 0.3084], ["As", 0.625, 0.625, 0.3084], ["Sb", 0.875, 0.875, 0.3084], ["Ga", 0.0087, 0.0, 0.2643], ["Ga", 0.2413, 0.25, 0.2643], ["Ga", 0.0087, 0.5, 0.2643], ["Ga", 0.2413, 0.75, 0.2643], ["Ga", 0.5087, 0.0, 0.2643], ["Ga", 0.7413, 0.25, 0.2643], ["Ga", 0.5087, 0.5, 0.2643], ["Ga", 0.7413, 0.75, 0.2643], ["As", 0.125, 0.375, 0.2203], ["Sb", 0.375, 0.125, 0.2203], ["As", 0.125, 0.875, 0.2203], ["Sb", 0.375, 0.625, 0.2203], ["As", 0.625, 0.375, 0.2203], ["Sb", 0.875, 0.125, 0.2203], ["As", 0.625, 0.875, 0.2203], ["Sb", 0.875, 0.625, 0.2203], ["Ga", 0.0087, 0.25, 0.1762], ["Ga", 0.2413, 0.0, 0.1762], ["Ga", 0.0087, 0.75, 0.1762], ["Ga", 0.2413, 0.5, 0.1762], ["Ga", 0.5087, 0.25, 0.1762], ["Ga", 0.7413, 0.0, 0.1762], ["Ga", 0.5087, 0.75, 0.1762], ["Ga", 0.7413, 0.5, 0.1762], ["As", 0.125, 0.125, 0.1322], ["Sb", 0.375, 0.375, 0.1322], ["As", 0.125, 0.625, 0.1322], ["Sb", 0.375, 0.875, 0.1322], ["As", 0.625, 0.125, 0.1322], ["Sb", 0.875, 0.375, 0.1322], ["As", 0.625, 0.625, 0.1322], ["Sb", 0.875, 0.875, 0.1322], ["Ga", 0.011, 0.0001, 0.0871], ["Ga", 0.2454, 0.2481, 0.0916], ["Ga", 0.0196, 0.4982, 0.0883], ["Ga", 0.2418, 0.7468, 0.0833], ["Ga", 0.5167, 0.9897, 0.0869], ["Ga", 0.7461, 0.2488, 0.0861], ["Ga", 0.5073, 0.4993, 0.0858], ["Ga", 0.7441, 0.7455, 0.0884], ["As", 0.1223, 0.3564, 0.0496], ["Sb", 0.3912, 0.1339, 0.0471], ["As", 0.1196, 0.8832, 0.0391], ["Sb", 0.3824, 0.6198, 0.0339], ["As", 0.6279, 0.3701, 0.043], ["Sb", 0.8734, 0.1107, 0.0394], ["As", 0.6299, 0.858, 0.0419], ["Sb", 0.8784, 0.6247, 0.0437], ["Ga", 0.9929, 0.1696, 0.9778], ["Ga", 0.2497, 0.0275, 0.0044], ["Ga", 0.9598, 0.7844, 0.9963], ["Ga", 0.2742, 0.4366, 0.0087], ["Ga", 0.5483, 0.2119, 0.9991], ["Ga", 0.7357, 0.9827, 0.9936], ["Ga", 0.5498, 0.7213, 0.9902], ["Ga", 0.7336, 0.5071, 0.0007], ["Si", 0.0277, 0.6227, 0.6891], ["N", 0.6599, 0.0126, 0.7277], ["N", 0.8665, 0.691, 0.5118], ["N", 0.682, 0.5678, 0.4908], ["N", 0.5714, 0.6738, 0.8939], ["N", 0.2359, 0.7783, 0.6569], ["Si", 0.7978, 0.8224, 0.9093], ["N", 0.0879, 0.894, 0.6105], ["Si", 0.9661, 0.6406, 0.9138], ["N", 0.845, 0.8884, 0.9559], ["N", 0.9087, 0.4592, 0.4988], ["N", 0.716, 0.7375, 0.6517], ["N", 0.4263, 0.5896, 0.7678], ["N", 0.8918, 0.6415, 0.7103], ["N", 0.4245, 0.8714, 0.8825], ["N", 0.3536, 0.6535, 0.8537], ["N", 0.8569, 0.1208, 0.7683], ["N", 0.6551, 0.2902, 0.4852], ["Si", 0.5513, 0.9214, 0.4989], ["Si", 0.5592, 0.5209, 0.7872], ["N", 0.2623, 0.7777, 0.9184], ["Si", 0.0386, 0.3908, 0.8824], ["Si", 0.5937, 0.0254, 0.5831], ["Si", 0.3108, 0.1541, 0.7898], ["Si", 0.4011, 0.0723, 0.6467], ["N", 0.0883, 0.4943, 0.6899], ["N", 0.7315, 0.2317, 0.916], ["N", 0.2648, 0.7734, 0.4964], ["N", 0.4734, 0.3912, 0.6866], ["N", 0.5911, 0.0591, 0.4802], ["N", 0.6423, 0.5069, 0.6369], ["N", 0.9115, 0.8719, 0.4607], ["N", 0.9005, 0.8916, 0.8822], ["Al", 0.2502, 0.0475, 0.7114], ["N", 0.5381, 0.5209, 0.8359], ["N", 0.1386, 0.4056, 0.7663], ["Si", 0.6899, 0.4978, 0.5875], ["Si", 0.0191, 0.9146, 0.5659], ["N", 0.2003, 0.0767, 0.8822], ["Si", 0.3153, 0.6432, 0.8043], ["Si", 0.2454, 0.5145, 0.5709], ["Si", 0.3137, 0.7871, 0.8702], ["Si", 0.1351, 0.3134, 0.5269], ["N", 0.5643, 0.3875, 0.7683], ["Si", 0.4848, 0.1853, 0.8602], ["N", 0.1466, 0.2994, 0.8988], ["N", 0.3726, 0.5664, 0.5764], ["Si", 0.9683, 0.7738, 0.4902], ["N", 0.0845, 0.9247, 0.9303], ["N", 0.6389, 0.1993, 0.7655], ["Al", 0.4235, 0.7247, 0.5831], ["N", 0.3506, 0.3298, 0.4587], ["Si", 0.6459, 0.6853, 0.7409], ["Si", 0.5766, 0.4199, 0.8698], ["Si", 0.5876, 0.1796, 0.5076], ["N", 0.0275, 0.671, 0.6395], ["N", 0.8904, 0.8099, 0.5877], ["N", 0.9083, 0.3223, 0.8949], ["Si", 0.6128, 0.1575, 0.9288], ["Si", 0.8533, 0.1812, 0.896], ["N", 0.0611, 0.7081, 0.8812], ["Si", 0.4314, 0.7391, 0.7532], ["Si", 0.7427, 0.2494, 0.5896], ["N", 0.2956, 0.3524, 0.9602], ["N", 0.0449, 0.3247, 0.9706], ["N", 0.3391, 0.7808, 0.7884], ["N", 0.8849, 0.8579, 0.6628], ["N", 0.4437, 0.1735, 0.81], ["N", 0.5007, 0.8257, 0.9508], ["Si", 0.4732, 0.5477, 0.5425], ["N", 0.2904, 0.0111, 0.5311], ["Si", 0.2911, 0.9175, 0.4895], ["N", 0.8542, 0.1691, 0.5975], ["Si", 0.0966, 0.7307, 0.8332], ["N", 0.3067, 0.983, 0.9532], ["N", 0.8156, 0.3656, 0.756], ["N", 0.1713, 0.488, 0.6144], ["Si", 0.069, 0.5862, 0.6002], ["N", 0.3623, 0.7627, 0.7115], ["N", 0.8192, 0.42, 0.9625], ["N", 0.3305, 0.8561, 0.5895], ["N", 0.6904, 0.9728, 0.8031], ["Si", 0.7734, 0.3675, 0.9173], ["Si", 0.6876, 0.0107, 0.8556], ["N", 0.007, 0.5014, 0.9157], ["N", 0.5202, 0.2619, 0.9454], ["Si", 0.1651, 0.0025, 0.8411], ["N", 0.4604, 0.1492, 0.6813], ["Si", 0.1093, 0.3645, 0.7164], ["N", 0.4544, 0.0603, 0.6015], ["N", 0.6855, 0.5788, 0.7704], ["N", 0.0224, 0.0174, 0.8275], ["Si", 0.4669, 0.5855, 0.8744], ["N", 0.6708, 0.2868, 0.694], ["Si", 0.6841, 0.3261, 0.7427], ["Al", 0.1559, 0.0711, 0.5121], ["N", 0.5779, 0.0882, 0.8813], ["Si", 0.4093, 0.3362, 0.9261], ["Si", 0.0812, 0.5131, 0.7956], ["N", 0.5181, 0.6824, 0.5407], ["N", 0.1493, 0.2176, 0.4925], ["N", 0.9879, 0.2439, 0.8028], ["N", 0.9434, 0.5533, 0.5768], ["Al", 0.3653, 0.2717, 0.7007], ["Si", 0.5464, 0.2938, 0.5707], ["Si", 0.9511, 0.8964, 0.8363], ["Si", 0.7206, 0.0811, 0.7685], ["Si", 0.9624, 0.1733, 0.5687], ["N", 0.1948, 0.8482, 0.8386], ["N", 0.7871, 0.3871, 0.574], ["N", 0.1559, 0.137, 0.9652], ["N", 0.6581, 0.8169, 0.4948], ["Si", 0.5486, 0.2685, 0.7973], ["N", 0.1695, 0.6297, 0.8049], ["N", 0.7475, 0.7911, 0.734], ["N", 0.1542, 0.6249, 0.5586], ["Si", 0.8234, 0.5709, 0.486], ["N", 0.6922, 0.468, 0.8964], ["Si", 0.8615, 0.6733, 0.5634], ["Si", 0.1188, 0.7818, 0.9233], ["N", 0.5771, 0.442, 0.5586], ["N", 0.6902, 0.9598, 0.6097], ["Si", 0.9848, 0.8065, 0.6309], ["N", 0.9861, 0.7913, 0.8061], ["Si", 0.2145, 0.4726, 0.6643], ["N", 0.1688, 0.9808, 0.4683], ["Al", 0.6136, 0.4317, 0.501], ["Si", 0.2545, 0.8935, 0.7847], ["Al", 0.9795, 0.7056, 0.7581], ["Si", 0.3621, 0.7047, 0.6649], ["N", 0.5596, 0.7889, 0.7622], ["N", 0.0765, 0.6706, 0.4744], ["N", 0.6316, 0.0874, 0.9727], ["N", 0.6399, 0.1684, 0.5581], ["Si", 0.9453, 0.9637, 0.9259], ["N", 0.613, 0.2867, 0.6168], ["N", 0.817, 0.6761, 0.9093], ["Si", 0.6577, 0.8931, 0.7559], ["N", 0.274, 0.0125, 0.6558], ["N", 0.4787, 0.7097, 0.6345], ["Si", 0.6008, 0.6466, 0.6524], ["Si", 0.6839, 0.6041, 0.9186], ["Si", 0.6491, 0.6894, 0.5212], ["N", 0.2477, 0.3968, 0.5368], ["N", 0.0285, 0.0568, 0.5505], ["Si", 0.9199, 0.2562, 0.7548], ["Al", 0.5999, 0.1447, 0.7054], ["Si", 0.8156, 0.7552, 0.6906], ["N", 0.7245, 0.6315, 0.5674], ["Si", 0.1868, 0.0305, 0.9304], ["N", 0.9329, 0.1044, 0.9281], ["N", 0.5624, 0.6189, 0.7024], ["Si", 0.5502, 0.8173, 0.9015], ["N", 0.2342, 0.3439, 0.6868], ["Si", 0.2377, 0.2181, 0.8715], ["Si", 0.4462, 0.523, 0.7031], ["N", 0.4568, 0.4754, 0.4981], ["N", 0.0514, 0.8229, 0.5291], ["Si", 0.2146, 0.7926, 0.7087], ["N", 0.302, 0.1688, 0.7399], ["N", 0.095, 0.7203, 0.7203], ["N", 0.8155, 0.1045, 0.853], ["N", 0.3283, 0.5644, 0.6768], ["Si", 0.7706, 0.8562, 0.6254], ["Si", 0.9212, 0.1223, 0.8147], ["N", 0.0122, 0.2638, 0.7181], ["N", 0.9584, 0.5697, 0.7828], ["N", 0.459, 0.2555, 0.5319], ["N", 0.2657, 0.0221, 0.8052], ["Si", 0.3728, 0.8712, 0.934], ["N", 0.012, 0.3095, 0.5541], ["N", 0.4584, 0.4561, 0.9006], ["N", 0.082, 0.4272, 0.8373], ["Al", 0.8321, 0.5203, 0.7587], ["Si", 0.9533, 0.4094, 0.9498], ["Si", 0.9128, 0.4274, 0.5504], ["Si", 0.3871, 0.9708, 0.5652], ["Si", 0.3728, 0.3545, 0.507], ["Si", 0.6004, 0.3715, 0.6601], ["N", 0.6784, 0.8842, 0.8879], ["N", 0.0293, 0.7087, 0.9538], ["N", 0.2092, 0.9164, 0.7369], ["N", 0.5789, 0.2943, 0.8468], ["N", 0.3726, 0.2377, 0.8879], ["Si", 0.1123, 0.3146, 0.8054], ["N", 0.5229, 0.9441, 0.5478], ["Si", 0.1705, 0.282, 0.9497], ["N", 0.2231, 0.2348, 0.821], ["Si", 0.2325, 0.8888, 0.6255], ["Si", 0.1519, 0.7182, 0.5201], ["N", 0.6511, 0.6105, 0.9685], ["N", 0.4276, 0.9099, 0.4706]]}, "definitions": "The barrier for holes is the channel's valence edge less the insulator's, and that for electrons is the insulator's conduction edge less the channel's. By our own rule, the glass's valence edge passes over one filled level for every 20 anions, which in oxides usually puts it 0.2 to 0.7 eV under the highest, and with nitrogen can put it further. Its conduction edge passes over up to as many empty levels that are spread over fewer than ten atoms.", "run_times": ["r²SCAN and HSE06 on the channel's crystal in our DFT code (8 atoms): 91 s on 16 vCPUs (AMD EPYC).", "melt, quench and vibrations of the glass with PET-MAD, 6 runs (131 atoms): 1,105 to 1,220 s each on 4 vCPUs (Intel Xeon).", "r²SCAN relaxation of the glass in our DFT code, 6 runs (131 atoms): 86 to 969 s each on 16 vCPUs (AMD EPYC, Intel Xeon).", "levels of the glass in our DFT code, once with HSE06 and twice with dielectric-dependent PBE0, 6 runs (131 atoms): 149 to 343 s each on 16 vCPUs (AMD EPYC, Intel Xeon).", "melt and quench of the insulator on the channel with PET-MAD, 10 runs (280 atoms): 1,093 to 2,059 s each on 16 vCPUs (AMD EPYC).", "r²SCAN relaxation of the stack in our DFT code, 10 runs (280 atoms): 195 to 522 s each on 16 vCPUs (AMD EPYC, Intel Xeon)."]}